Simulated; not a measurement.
{"formula": "SrGa2(P2O7)2", "space_group": "P-1", "property": "lattice thermal conductivity", "of": {"temperature_K": 600}, "method": {"name": "the phonons' Boltzmann equation with three-phonon, four-phonon and isotope scattering, and wave-like tunnelling between branches, on forces from r²SCAN", "program": "The DFT code, phono3py 4.13 and FourPhonon 1.3, with our own scripts for the force constants", "known_error": "In our test of r²SCAN near 300 K on 7 crystals with such strongly damped phonons, it was typically a factor of 1.4 from the measured value, and mostly too low."}, "notes": ["The crystal is taken as perfectly ordered, and any mixing of its elements on one kind of site, as in a solid solution, would usually lower the conductivity, and greatly if their masses differ widely.", "The conductivity is a mean over directions, for the perfect lattice as it is at 0 K, whether or not that survives to this temperature.", "The force constants were fitted to the forces in 142 randomly displaced supercells, with Born charges found by perturbation theory with r²SCAN.", "The strongest bonds set the cubic forces' share, which says little of a loosely held atom.", "The carriers' medians are weighted by the heat that each mode carries, and that of the free path needn't be the product of the other two. These medians follow whichever modes still carry the heat, so more scattering can raise them.", "Branches are counted from the lowest at each wavevector.", "The phonons' mesh has 315 wavevectors, and a listed mode's share of the heat is that of all its equivalent wavevectors together. The modes nearest Γ also stand for the longer waves that the mesh misses, so their shares, and those of the lowest frequencies, depend on the mesh. The four-phonon rates are sampled at random, so the lifetime and share of a mode that is scattered mostly that way can be far off.", "Tunnelling between branches is in the conductivity, and is left out of the shares of the heat and of the medians.", "Wavevectors q are in the reciprocal axes of the conventional cell.", "The remaining notes are on the crystal's structure and ground state.", "The gap in r²SCAN is typically 20 to 30% too narrow, by our tests."], "caution": "Some of these results are doubtful; see the notes after them.", "structure": {"cell": {"a": 4.741, "b": 7.08, "c": 7.732, "alpha": 90.03, "beta": 87.32, "gamma": 73.15}, "sites": [["Sr", "1a", 0, 0, 0], ["Ga", "1b", 0, 0, 0.5], ["Ga", "1e", 0.5, 0.5, 0], ["P", "2i", 0.0362, 0.3766, 0.2434], ["P", "2i", 0.384, 0.2342, 0.6961], ["O", "2i", 0.0961, 0.1836, 0.3372], ["O", "2i", 0.117, 0.6453, 0.9235], ["O", "2i", 0.1777, 0.103, 0.7008], ["O", "2i", 0.1912, 0.4525, 0.6455], ["O", "2i", 0.317, 0.4319, 0.2072], ["O", "2i", 0.3748, 0.8154, 0.4429], ["O", "2i", 0.4896, 0.2433, 0.8809]], "relaxed_in": "r²SCAN", "starting_structure": "a guess, made by putting other elements into another crystal's structure, and relaxing or resizing it with learned potentials"}, "values": {"conductivity_W_per_m_K": 1.8, "conductivity_by_axis_W_per_m_K": {"a": 1.9, "b": 2.0, "c": 1.6}, "principal_conductivities_W_per_m_K": [1.5, 2.0, 2.0], "isotopically_pure_conductivity_W_per_m_K": 1.8, "conductivity_in_100_nm_grains_W_per_m_K": 1.7, "conductivity_by_axis_within_one_100_nm_grain_W_per_m_K": {"a": 1.8, "b": 1.9, "c": 1.5}, "frequency_below_which_heat_is_carried_in_100_nm_grains_cm-1": {"50%": 100, "90%": 403}, "percent_of_heat_by_the_lowest_three_branches_in_100_nm_grains": 41, "lattice_thermal_diffusivity_mm2_per_s": 0.61, "isochoric_heat_capacity_MJ_per_m3_K": 3.0, "heat_carriers": {"median_free_path_nm": 3.2, "median_speed_km_per_s": 2.7, "median_lifetime_ps": 1.3, "percent_of_heat_capacity_that_carries_half_the_heat": 1.5}, "frequency_below_which_heat_is_carried_cm-1": {"50%": 93, "90%": 378}, "percent_of_heat_by_frequency_cm-1": {"0 to 100": 54, "100 to 200": 26, "200 to 300": 8, "300 to 400": 3, "400 to 500": 1, "500 to 600": 2, "600 to 700": 1, "700 to 800": 0, "over 800": 5}, "percent_of_heat_by_branch": {"1": 16, "2": 16, "3": 13, "4": 8, "5": 8, "6": 4, "7 to 63": 35}, "modes_that_carry_the_most_heat": [{"branch": 1, "at": "q = (1/9, 1/7, 0)", "equivalent_wavevectors": 2, "frequency_cm-1": 33, "speed_km_per_s": 4.1, "lifetime_ps": 13, "percent_of_heat": 3.4}, {"branch": 3, "at": "q = (0, 0, 1/5)", "equivalent_wavevectors": 2, "frequency_cm-1": 48, "speed_km_per_s": 5.0, "lifetime_ps": 5.4, "percent_of_heat": 2.5}, {"branch": 3, "at": "q = (1/9, 0, 0)", "equivalent_wavevectors": 2, "frequency_cm-1": 50, "speed_km_per_s": 5.2, "lifetime_ps": 5.9, "percent_of_heat": 2.5}, {"branch": 2, "at": "q = (1/9, 0, 0)", "equivalent_wavevectors": 2, "frequency_cm-1": 31, "speed_km_per_s": 3.9, "lifetime_ps": 7.6, "percent_of_heat": 1.9}, {"branch": 1, "at": "q = (0, 0, 1/5)", "equivalent_wavevectors": 2, "frequency_cm-1": 31, "speed_km_per_s": 3.7, "lifetime_ps": 6.9, "percent_of_heat": 1.7}, {"branch": 2, "at": "q = (0, 0, 1/5)", "equivalent_wavevectors": 2, "frequency_cm-1": 34, "speed_km_per_s": 4.1, "lifetime_ps": 5.2, "percent_of_heat": 1.6}, {"branch": 2, "at": "q = (1/9, 0, 1/5)", "equivalent_wavevectors": 2, "frequency_cm-1": 44, "speed_km_per_s": 3.5, "lifetime_ps": 6.8, "percent_of_heat": 1.2}, {"branch": 2, "at": "q = (1/9, 1/7, 0)", "equivalent_wavevectors": 2, "frequency_cm-1": 36, "speed_km_per_s": 3.7, "lifetime_ps": 5.8, "percent_of_heat": 1.2}], "heat_capacity_weighted_anharmonic_linewidth_percent_of_frequency": 4.1, "cubic_forces_at_classical_thermal_displacements_percent_of_harmonic": 18, "four_phonon_percent_of_heat_carrying_phonons_scattering": 20, "tunnelling_percent_of_conductivity": 33}, "ground_state": {"method": "r²SCAN", "program": "dft", "energy_above_hull_meV_per_atom": 0, "magnetic_order": "none"}, "notes_on_the_results": {"notes": ["The direction of the lowest principal value lies 21° from c.", "The conductivity would be 23% higher without four-phonon scattering, and unchanged in the relaxation-time approximation.", "Our own correction for the longest sound waves, which phono3py's mesh samples poorly, gives 9% of the conductivity.", "The grains' walls are taken to scatter every phonon. The conductivity in grains includes 0.61 W/(m K) of tunnelling, which was calculated again with the walls' scattering added to the modes' widths. The values by axis within one grain include tunnelling.", "Tunnelling isn't calculated again for the mean values without four-phonon scattering and with one isotope of each element, but is held at 0.61 W/(m K).", "By the fitted force constants, the lowest optical mode at Γ is 56 cm⁻¹, moving the atoms mostly along a, with 83% of its kinetic energy on Sr; and the lowest mode of the waves that double the cell, at q = (0, 1/2, 0), is 47 cm⁻¹, moving the atoms mostly along a, with 89% of its kinetic energy on Sr. A mode can be low because its atoms are heavy, so these shares needn't show which atom is held most loosely.", "At 600 K its phonons are strongly damped. Heat then also shifts their frequencies, which is left out, and can change the value by a third or more.", "A separate calculation of its harmonic spectrum, by frozen waves, found no imaginary mode at its own wavevectors."]}, "run_times": {"this_property": ["Drawing of randomly displaced supercells: 6 s on 4 vCPUs (AMD EPYC).", "r²SCAN single point, 134 runs: from 7 s (63 atoms, 6 k-points) to 19 s (105 atoms, 2×2×2 k-mesh) on 16 vCPUs (AMD EPYC), summing to 26 min.", "r²SCAN single point, 12 runs: from 19 s to 22 s (both of those: 63 atoms, 4 k-points) on 4 vCPUs (AMD EPYC), summing to 4.0 min.", "r²SCAN DFPT permittivity and Born charges with their ground state (21 atoms, 40 k-points, further k-points of its own for the field's response): 23 s on 16 vCPUs (AMD EPYC).", "phono3py and FourPhonon, phonon Boltzmann transport with three-phonon scattering and randomly sampled four-phonon processes, after a fit of force constants to given forces (21 atoms, 315 three-phonon q-points): 17 min on 16 vCPUs (AMD EPYC).", "Together these used 12 vCPU-hours."]}}